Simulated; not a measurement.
{"formula": "Fr2NbIBr5", "space_group": "I4mm", "property": "refractive index and optical absorption", "method": {"name": "r²SCAN+rVV10 by independent particles, moved to HSE06's gap, without excitons, local fields, phonons or spin–orbit coupling", "program": "dft", "known_error": "We have no test on magnets, and in our tests on 54 other crystals with direct gaps over 1.2 eV, it missed the refractive index measured below the gap by 3% on average."}, "notes": ["Spin–orbit coupling, which is left out, may change the gap and this spectrum.", "The onsets share the error of HSE06's gap. In our one test on a magnet of a 4d or 5d metal HSE06's gap was about 2 eV wider than the measured one, and in 44 magnetic insulators of 3d metals it missed by 0.7 eV on average.", "Coordinates of k are in the reciprocal axes of the conventional cell.", "The remaining notes are on the crystal's structure and ground state.", "Nearly all the compounds of Fr from which the hull is built are copies of like elements' compounds, so a missing competing phase is likelier than usual.", "Without a U, the gap in r²SCAN+rVV10 of a compound with moments on an open d shell can be several times too narrow.", "r²SCAN+rVV10 can choose the wrong magnetic order, or give one to a crystal that really has none."], "caution": "Some of these results are doubtful; see the notes after them.", "structure": {"cell": {"a": 7.767, "c": 10.962}, "sites": [["Fr", "4b", 0, 0.5, 0], ["Nb", "2a", 0, 0, 0.249], ["I", "2a", 0, 0, 0.5064], ["Br", "2a", 0, 0, 0.0114], ["Br", "8c", 0.2348, 0.2348, 0.2507]], "relaxed_in": "r²SCAN+rVV10", "starting_structure": "a guess, made by putting other elements into another crystal's structure, with its cell estimated from like compounds, by learned potentials and a fit to DFT's volumes"}, "values": {"refractive_index_at_long_wavelengths": 2.05, "electronic_permittivity": 4.2, "refractive_index_at_589_nm": 1.97, "refractive_index_at_589_nm_by_polarisation": {"across c": 1.99, "along c": 1.92}, "birefringence_at_long_wavelengths": 0.059, "birefringence_at_589_nm": 0.074, "abbe_number": null, "onset_of_direct_absorption_at_1_per_μm_eV": 1.56, "onset_above_band_gap_eV": 0.34, "onset_of_direct_absorption_at_10_per_μm_eV": 1.63, "direct_absorption_at_589_nm_per_μm": 0, "efficiency_of_an_ideal_solar_cell_0.5_μm_thick_by_direct_absorption_percent": 11.3}, "ground_state": {"method": "r²SCAN+rVV10", "program": "dft", "energy_above_hull_meV_per_atom": 5, "magnetic_order": "ferromagnetic", "kind_of_order_is_decided_in_this_method": false}, "notes_on_the_results": {"notes": ["Every transition is moved up by 1.04 eV, which makes the least direct gap 1.22 eV, as in HSE06. That is also its band gap.", "The transition across r²SCAN+rVV10's least direct gap, at the zone-boundary point k = (0, 0, 1), is forbidden or nearly so: its Kane energy 2|p|²/m is under 0.01 eV. The first transition at that point whose mean Kane energy is 1 eV or more lies 2.45 eV higher.", "Direct absorption that is under 1 per μm, but can still matter in a thick piece, begins at the least direct gap of 1.22 eV.", "The polarisations' onsets lie close together: their spread, from where one reaches 1 per μm to where all do, is 0.07 eV.", "Up to 8 eV, the mean ε₂, smoothed by 0.1 eV, has peaks of 2.4 at 1.7 eV, 2.9 at 4.0 eV, 3.1 at 4.4 eV and 3.1 at 6.0 eV.", "The mean index rises by 0.3499 from 656 to 486 nm, for an Abbe number of 2.8, which doesn't count, since the crystal absorbs at or near those wavelengths.", "Sunlight (AM1.5G) offers 39.1 mA/cm² above the band gap of 1.22 eV, of which a film 500 nm thick on a mirror, with no reflection at its front, absorbs 13.7. With only the radiative loss of a perfect absorber with that gap, a film's efficiency would be 11.3%. That is as uncertain as the absorption near the edge.", "The shift exceeds the gap that it corrects, so the strength of the absorption near the edge is uncertain. Where that absorption is strong, the index is uncertain too, even at long wavelengths. In a magnet one shift for all transitions is crude, and those within an ion's own shell, which colour many such crystals, are missing. Its magnetic order, with its orbitals, has less symmetry than the given structure, and so adds to any difference between polarisations. Domains, or warmth, would average that part out. If p, d or f levels of I form a band edge, spin–orbit coupling mixes them, which can brighten a weak or forbidden transition, though not one that parity forbids.", "The order of its spins splits polarisations that the given structure makes alike, so the spread of the onsets is unsure, and the birefringence may owe something to that order.", "The remaining notes are on the crystal's structure and ground state.", "The magnetic order is undecided, since the lowest states are too close to rank with confidence.", "A distortion to a lower symmetry shifts atoms by up to 0.01 Å, which is averaged out in the structure that is given."]}, "run_times": {"this_property": ["HSE06 single point with band energies (9 atoms, 3×3×3 k-mesh, bands at 5 k-points, spin-polarised): 68 s on 32 vCPUs (Intel Xeon).", "r²SCAN+rVV10 single point with independent-particle optics, 2 runs (9 atoms, 5×5×5 k-mesh, spin-polarised): 67 s (1 k-point for the optics, 18 empty bands) and 7.4 min (62 empty bands, k·p interpolation between the k-points) on 16 vCPUs (Intel Xeon).", "Together these used 2.9 vCPU-hours."]}}